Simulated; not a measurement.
{"formula": "AgFeMo2O8", "space_group": "C2/c", "property": "effective masses", "method": {"name": "r²SCAN+U without spin–orbit coupling or phonons, as the bare bands' conductivity masses, averaged over each edge's carriers at 300 K", "program": "The DFT code and BoltzTraP2 26.3.1"}, "notes": ["A carrier's mass is the harmonic mean over directions.", "The distance to the next band is the least at one k-point, among the states within 0.1 eV of the edge.", "The moments are held in their order, which a real crystal may have lost at 300 K. Another order, even of nearly the same energy, can halve or double a heavy mass.", "Values are capped at 50 mₑ. A heavier mass is only rough, and the interpolation's noise can make it far too light.", "The magnetic cell is 4 times as large as the crystal's primitive cell. That folds the bands, so the next band can be the same one, brought from another wavevector.", "These masses can depend strongly on the U, and with the same U two codes differed by a quarter in one of our tests. Real carriers in such a crystal may hop as small polarons, which are left out.", "The remaining notes are on the crystal's structure and ground state.", "In our tests on oxides, the gap in r²SCAN with a U missed measured ones by 0.5 eV on average, and was about as often too wide as too narrow.", "r²SCAN+U can choose the wrong magnetic order, or give one to a crystal that really has none."], "caution": "Some of these results are doubtful; see the notes after them.", "structure": {"cell": {"a": 9.909, "b": 5.229, "c": 13.75, "beta": 90.06}, "sites": [["Ag", "4e", 0, 0.0773, 0.25], ["Fe", "4a", 0, 0, 0], ["Mo", "8f", 0.1757, 0.4627, 0.8825], ["O", "8f", 0.0723, 0.1779, 0.8807], ["O", "8f", 0.1034, 0.3168, 0.4642], ["O", "8f", 0.156, 0.1125, 0.0792], ["O", "8f", 0.1745, 0.3938, 0.2693]], "relaxed_in": "r²SCAN+U (U = 2.5 eV on Fe and 2.7 eV on Mo)", "starting_structure": "a guess, made by putting other elements into another crystal's structure, and relaxing or resizing it with learned potentials"}, "values": {"electron_mass_mₑ": 4.1, "electron_masses_by_direction_mₑ": {"along a": 1.8, "along b": 5.5, "along c": "over 50"}, "electron_density_of_states_mass_mₑ": 7.7, "effective_density_of_conduction_states_at_300_K_per_cm3": 5.4e+20, "distance_to_the_next_conduction_band_of_its_spin_eV": 0.0, "hole_mass_mₑ": 26, "hole_masses_by_direction_mₑ": {"at 2° from the normal to the ab plane": 15, "at 2° from a": 29, "along b": "over 50"}, "hole_density_of_states_mass_mₑ": 13, "effective_density_of_valence_states_at_300_K_per_cm3": 1.2e+21, "distance_to_the_next_valence_band_of_its_spin_eV": 0.0}, "ground_state": {"method": "r²SCAN+U", "program": "dft", "energy_above_hull_meV_per_atom": 8, "magnetic_order": "antiferromagnetic"}, "notes_on_the_results": {"notes": ["Electrons: 1.83 mₑ along a, 5.45 along b and 690 along c, with a harmonic mean of 4.10. Their density-of-states mass, with all bands and valleys, is 7.74 mₑ. At the edge's own wavevector, the next band of its spin lies 0.11 eV higher. Among the states within 0.1 eV of the edge, that vertical distance falls to zero.", "Holes: 14.7 mₑ at 2° from the normal to the ab plane, 29.1 at 2° from a and 73 along b, with a harmonic mean of 25.8. Their density-of-states mass, with all bands and valleys, is 13.2 mₑ. At the edge's own wavevector, the next band of its spin lies 0.04 eV lower. Among the states within 0.1 eV of the edge, that vertical distance falls to zero.", "The remaining notes are on the crystal's structure and ground state.", "The crystal lies 8 meV per atom above another structure of this formula, one from the Materials Project in space group P2/c."], "on_the_method": {"known_error": "We have no test on magnets or on bands as narrow as its electrons' and holes', whose masses depend strongly on the functional and the U, and whose real carriers often hop as small polarons."}}, "run_times": {"this_property": ["r²SCAN+U single point with band energies, 14 runs (96 atoms, 32 k-points, spin-polarised): from 1.7 min (bands at 2 k-points) to 11 min (bands at 104 k-points) on 16 vCPUs (AMD EPYC), summing to 1.7 h.", "BoltzTraP2, band interpolation and Boltzmann transport (96 atoms, 42 bands, 399 irreducible k-points): 27 s on 4 vCPUs (AMD EPYC).", "Together these used 27 vCPU-hours."]}}